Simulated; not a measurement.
{"formula": "MgCdO2", "space_group": "R3m", "property": "band gap", "method": {"name": "HSE06, without phonons or spin–orbit coupling, but for the values that name the coupling", "program": "dft", "known_error": "In our tests on 31 oxides and halides of Zn, Cd, Ga, In, Ge, Sn or Sb, HSE06's gap was nearly always narrower than the measured one, by 0.55 eV on average."}, "caution": "The crystal's structure or ground state is in some doubt; see the notes after the results.", "values": {"band_gap_eV": 2.17, "gap_type": "direct", "valence_top_at": "Γ", "conduction_bottom_at": "Γ", "least_direct_gap_eV": 2.17, "band_gap_with_spin_orbit_eV": 2.16}, "structure": {"cell": {"a": 3.37, "c": 17.02}, "sites": [["Mg", "3a", 0, 0, 0], ["Cd", "3a", 0, 0, 0.4965], ["O", "3a", 0, 0, 0.3676], ["O", "3a", 0, 0, 0.8858]], "relaxed_in": "r²SCAN", "starting_structure": "a calculated one from the Alexandria database"}, "ground_state": {"method": "r²SCAN", "program": "dft", "energy_above_hull_meV_per_atom": 153, "band_gap_eV": 1.22, "magnetic_order": "none"}, "notes_on_the_results": {"notes": ["The gap with spin–orbit coupling is HSE06's, less the 0.01 eV that the coupling takes from the gap in r²SCAN on this structure.", "The remaining notes are on the crystal's structure and ground state.", "Another structure of this formula, one from OQMD in space group R-3m, lies 95 meV per atom below the crystal."]}, "run_times": {"this_property": ["HSE06 single point (4 atoms, 256 k-points): 7 s on 16 vCPUs (AMD EPYC).", "r²SCAN+SOC single point with band energies (4 atoms, 196 k-points, with a search for the band edges over many further k-points): 21 s on 4 vCPUs (AMD EPYC).", "Together these used 3.3 vCPU-minutes.", "Of these, the runs added for a study of the band edges with spin–orbit coupling (methods run: r²SCAN+SOC) used 84 vCPU-seconds.", "A calculation may also rest on runs that weren't added for it."]}}